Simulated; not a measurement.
{"formula": "Li2PdO2", "space_group": "Immm", "property": "point defect", "of": {"defect": "Cl on O's site"}, "method": {"name": "HSE06 supercell at one k-point, with the atoms held where r²SCAN left them after a search in PBEsol, and corrected for its size", "program": "VASP 6.6.1, with our DFT code for the band gap and the permittivities, and pydefect 0.10.1 for the correction"}, "notes": ["Charges from +1 to −1 were calculated, in a supercell of 80 atoms whose images lie 9.6 Å apart. There, at one mean-value k-point, away from Γ, VASP relaxed ten defect structures with PBEsol, and then, with r²SCAN, the best at each charge that the defect held. A relaxation stops, often at its first step in the second functional, once it is predicted to gain under 4 meV more in the first or 8 meV in the second, and that gain is counted. One that runs out of steps may have up to 50 meV left. The size correction (after Kumagai and Oba) uses a static permittivity of 5.7 to 14.4 by axis.", "This method has missed carriers that trap themselves on low-spin Co in its oxides, so it may miss one on Pd here, and a level near a band edge may in truth be deeper.", "Only the nearest neighbours are listed, so longer bonds may be left out.", "In such a compound of Pd, HSE06's gap may be too wide as well as too narrow, and the levels' depths err with it.", "The remaining notes are on the crystal's structure and ground state.", "In our tests on compounds of Rh, Ir, Pd, Pt or Au with oxygen or a halogen, the gap in r²SCAN was typically 30 to 50% narrower than HSE06's, which may itself be too wide."], "caution": "Some of these results are doubtful; see the notes after them.", "structure": {"cell": {"a": 2.991, "b": 3.743, "c": 9.203}, "sites": [["Li", "4i", 0, 0, 0.2992], ["Pd", "2a", 0, 0, 0], ["O", "4j", 0.5, 0, 0.1509]], "relaxed_in": "r²SCAN", "starting_structure": "a measured one from the Crystallography Open Database"}, "values": {"host_band_gap_eV": 3.2, "stable_charges": [1, 0], "further_charges_may_be_stable": true, "transition_levels": [{"charges": "+1/0", "above_valence_band_eV": 2.36, "below_conduction_band_eV": 0.84}]}, "ground_state": {"method": "r²SCAN", "program": "our DFT code", "energy_above_hull_meV_per_atom": 0, "magnetic_order": "none"}, "notes_on_the_results": {"notes": ["VASP then ran HSE06 on three of the defect's structures and on the perfect cell, with the atoms held. Those are the states that were stable in r²SCAN or might become so, and the hybrid hasn't tested any other charge. The valence-band top is the perfect cell's highest level, moved by r²SCAN's step from its k-point to the true top, and the gap of 3.2 eV is HSE06's by our DFT code.", "The study in r²SCAN has these doubts. At a charge of −1, but for the move of the conduction-band bottom to HSE06's, electrons are bound hardly more deeply than in the perfect crystal, if at all, and may lie on the host. So that charge isn't counted. Whether a charge more negative than 0 is stable isn't known, since that turns on an energy that this method can't give. The hybrid ran only on its structures, so a level beside a charge of −1 isn't settled here either.", "As the Fermi level rises through the gap, the defect's charge goes from +1 to 0. (+1/0) lies 2.36 eV above the valence-band top and 0.84 eV below the conduction-band bottom. No negative state was found to be stable in the gap (though the crossing (0/−1) lies only 0.30 eV inside the conduction band).", "Counting from the valence-band top, the study from r²SCAN's energies, in the same gap, has (+1/0) at 2.09 eV; (0/−1) at 2.76 eV. Not all of that study's levels are settled.", "At a charge of +1, it has 4 Li at 2.20 to 2.39 Å and 2 Pd at 2.27 Å, where O had 4 Li at 1.93 to 2.02 Å and 2 Pd at 2.04 Å. At a charge of 0, with one unpaired electron and 70% of the atoms' spin on two Pd, it has 4 Li at 2.17 to 2.32 Å and 2 Pd at 2.29 Å, where O had 4 Li at 1.93 to 2.02 Å and 2 Pd at 2.04 Å.", "At a charge of −1, HSE06 leaves a force of 0.9 eV/Å, net of any in the perfect cell, on an atom of a localised state that misses being stable by 0.30 eV, so that state might gain up to some tenths of an eV by relaxing."], "on_the_method": {"known_error": "Twenty donors' levels were 0.13 eV from measured ones on average, but the eight deeper than 0.1 eV were 0.3 off and the worst 1.2."}}, "run_times": {"this_property": ["Our DFT code, r²SCAN single point (5 atoms, 200 k-points): 5 s on 4 vCPUs (AMD EPYC).", "Our DFT code, HSE06 single point with band energies (5 atoms, 243 k-points, bands at 6 k-points): 20 s on 16 vCPUs (AMD EPYC).", "Our DFT code, r²SCAN single point with band energies (5 atoms, 384 k-points, bands at 4 k-points): 7 s on 4 vCPUs (AMD EPYC).", "Our DFT code, r²SCAN DFPT Γ-point phonons, permittivity and Born charges with their ground state (5 atoms, 320 k-points, further k-points of its own for the field's response): 16 s on 16 vCPUs (AMD EPYC).", "pydefect, finite-size charge corrections, 12 runs: 2 to 4 s each on 4 vCPUs (AMD EPYC), summing to 36 s.", "Its runs, timed or not, include those on the perfect crystal, and the semilocal search for the defect's structures."]}}